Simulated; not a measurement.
{"formula": "Ca3Bi2Te6", "space_group": "R-3m", "property": "lattice thermal conductivity", "of": {"temperature_K": 600}, "method": {"name": "the phonons' Boltzmann equation with three-phonon, four-phonon and isotope scattering, and wave-like tunnelling between branches, on forces from r²SCAN+rVV10", "program": "The DFT code, phono3py 4.13 and FourPhonon 1.3, with our own scripts for the force constants", "known_error": "In our tests near 300 K, some in PBEsol, crystals that were too anharmonic for this method or had imaginary modes came out at 0.3 to 4 times the measured value."}, "notes": ["The crystal is taken as perfectly ordered, and any mixing of its elements on one kind of site, as in a solid solution, would usually lower the conductivity, and greatly if their masses differ widely.", "An element's sites are numbered in the order in which the structure lists them.", "Wavevectors q are in the reciprocal axes of the conventional cell.", "The vibrations are calculated without spin–orbit coupling, which can shift them with such heavy atoms.", "The remaining notes are on the crystal's structure and ground state.", "The ground state's two gaps alone don't show whether spin–orbit coupling has inverted the bands.", "Without spin–orbit coupling, the gap in r²SCAN+rVV10 of a compound of Pb, Bi or Po can be far wider than the real one, as it is in PbTe and Bi₂Te₃.", "With spin–orbit coupling a gap in r²SCAN+rVV10 is usually too narrow, unless the bands are inverted, so it needn't be nearer the real one than the gap without."], "caution": "Some of these results are doubtful; see the notes after them.", "values": {"conductivity_W_per_m_K": null}, "structure": {"cell": {"a": 4.446, "c": 64.549}, "sites": [["Ca", "3a", 0, 0, 0], ["Ca", "6c", 0, 0, 0.2762], ["Bi", "6c", 0, 0, 0.4509], ["Te", "6c", 0, 0, 0.0858], ["Te", "6c", 0, 0, 0.1899], ["Te", "6c", 0, 0, 0.3619]], "relaxed_in": "r²SCAN+rVV10", "starting_structure": "a calculated one, made by putting other elements into a structure from the Materials Project or the Crystallography Open Database and relaxing it with the learned potential PET-OMat"}, "ground_state": {"method": "r²SCAN+rVV10", "program": "dft", "energy_above_hull_meV_per_atom": 15, "magnetic_order": "none"}, "notes_on_the_results": {"notes": ["The conductivity isn't settled, since in displacements as large as thermal motion's at 600 K the cubic forces are 31.4% of the harmonic ones, and we trust force constants of the lattice at rest only up to 30%. Its phonons' widths are on average 3.7% of their frequencies. The fitted force constants give no imaginary phonon.", "The solution itself came to 1.01 W/(m K), as a mean over directions. That and the figures below may be far off, and count as no values. In our tests, crystals that were too anharmonic mostly came out at 0.4 to 0.9 times their measured conductivities, but CuI at 4 times. The force constants were fitted to the forces in 92 randomly displaced supercells, with Born charges found by perturbation theory with r²SCAN.", "By direction, the solution came to 1.29 W/(m K) in the plane of a and b, and 0.45 along c. The lowest isn't settled, since much of it is tunnelling between modes, which this method overestimates across weakly bound layers or chains.", "The heat capacity is 1.23 MJ/(m³ K). In displacements as large as classical thermal motion's, the cubic forces are 31% of the harmonic ones. The strongest bonds set that figure, which says little of a loosely held atom. Over all the modes, most of which carry little heat, the phonons' widths are on average 3.7% of their frequencies, and would be 2.3% without four-phonon scattering. Four-phonon collisions make 16% of the scattering of those that carry the heat.", "Half of the heat is carried by phonons below 34 cm⁻¹, and nine tenths below 75, in a spectrum that reaches 229. Half is carried by free paths of over 13 nm, in modes that hold 1.9% of the heat capacity. Half is carried by phonons that are faster than 1.4 km/s, and half by those that live longer than 8.7 ps. These medians follow whichever modes still carry the heat, so more scattering can raise them.", "By frequency, in steps of 20 cm⁻¹ from zero, the shares of the heat are 23, 37, 22, 10, 2 and 2%, with 4% above 120. By branch, counted from the lowest at each wavevector, the first 6 carry 14, 17, 12, 8, 11 and 14%, and the other 27 together 24%.", "These are the 8 modes with the largest shares of the heat on this mesh of 729 wavevectors, each with its number of equivalent wavevectors, its frequency, speed and lifetime, and their joint share: branch 3 at q = (0, 0, 1/3), ×2, 5 cm⁻¹, 2.6 km/s, 510 ps, 3.2%; branch 6 at q = (1/9, 0, 1/3), ×6, 31 cm⁻¹, 2.8 km/s, 14 ps, 2.8%; branch 2 at q = (0, 1/9, 2/3), ×6, 18 cm⁻¹, 1.8 km/s, 28 ps, 2.2%; branch 2 at q = (0, 1/9, 1/3), ×6, 18 cm⁻¹, 2.1 km/s, 19 ps, 2.1%; branch 6 at q = (1/9, 0, 0), ×6, 32 cm⁻¹, 2.8 km/s, 9.6 ps, 2.0%; branch 2 at q = (0, 1/9, 1), ×6, 18 cm⁻¹, 1.6 km/s, 38 ps, 1.9%; branch 2 at q = (1/9, 0, 0), ×6, 20 cm⁻¹, 2.2 km/s, 12 ps, 1.6%; branch 2 at q = (0, 1/9, 4/3), ×6, 18 cm⁻¹, 1.4 km/s, 38 ps, 1.3%. The modes nearest Γ also stand for the longer waves that the mesh misses, so their shares, and those of the lowest frequencies, depend on the mesh. The four-phonon rates are sampled at random, so the lifetime and share of a mode that is scattered mostly that way can be far off.", "It would be 19% higher without four-phonon scattering, the same with one isotope of each element, and 2% lower by relaxation times, which treat every collision as resisting the flow. Tunnelling between modes gives 19% of it, or 0.19 W/(m K), which is left out of the shares of the heat above. Our own correction for the longest sound waves, which phono3py's mesh samples poorly, has taken 5% off the conductivity. In grains of 100 nm, whose walls scatter every phonon, it is 0.86 W/(m K), or 85% as much. That includes 0.18 W/(m K) of tunnelling, which was calculated again with the walls' scattering added to the modes' widths. Of the heat in those grains, tunnelling aside, half is carried below 39 cm⁻¹ and nine tenths below 80, and the lowest three branches carry 40%. Tunnelling isn't calculated again for the mean values without four-phonon scattering and with one isotope of each element, but is held at 0.19 W/(m K).", "By the fitted force constants, the lowest optical mode at Γ is 22 cm⁻¹, moving the atoms mostly perpendicular to c, with 58% of its kinetic energy on Bi and 40% on Te (24% on Te2 and 14% on Te1); and the lowest mode of the waves that double the cell, at q = (0, 0, 3/2), is 12 cm⁻¹, moving the atoms mostly perpendicular to c, with 58% of its kinetic energy on Te (23% on Te3 and 19% on Te1), 32% on Bi and 10% on Ca. Under 40 cm⁻¹ the fit can be off by tens of cm⁻¹, and can hide a weak instability. A mode can be low because its atoms are heavy, so these shares needn't show which atom is held most loosely.", "A separate calculation of its harmonic spectrum, by frozen waves, found no imaginary mode at its own wavevectors."]}, "run_times": {"this_property": ["Drawing of randomly displaced supercells: 1 s on 4 vCPUs (AMD EPYC).", "r²SCAN+rVV10 single point, 96 runs: from 10 s (33 atoms, 8 k-points) to 75 s (55 atoms, 24 k-points) on 16 vCPUs, summing to 29 min.", "r²SCAN DFPT permittivity and Born charges with their ground state (11 atoms, 100 k-points, further k-points of its own for the field's response): 52 s on 16 vCPUs (AMD EPYC).", "phono3py and FourPhonon, phonon Boltzmann transport with three-phonon scattering and randomly sampled four-phonon processes, after a fit of force constants to given forces (11 atoms, 729 three-phonon q-points): 5.2 min on 16 vCPUs (AMD EPYC).", "Together these used 9.4 vCPU-hours."]}}